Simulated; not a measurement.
{"formula": "Sc2CoCu", "space_group": "P4/mmm", "property": "relaxed structure and formation energy", "method": {"name": "r²SCAN", "program": "dft", "known_error": "On magnetic metals in our tests, it missed measured formation enthalpies by 0.08 eV per atom and volumes by 2% on average. Its competing phases and elements may have used any of our builds. Put on one zero, their energies agreed within 0.13 meV per atom in nine of ten, but about one magnetic run in fifty ended in another state."}, "notes": ["A learned potential took the relaxation's first steps, and DFT finished it. No distortion of lower symmetry was looked for, except any that an order of spins or orbitals brings, so the crystal may be unstable against one.", "The hull is built from a list of measured and predicted phases of these elements, in the same method. Most of those were relaxed by a learned potential and then loosely by DFT, which in a few left the potential's cell as it was.", "In our tests the cohesive energies of 22 transition metals missed by 0.4 eV per atom on average, and a compound carries its elements' errors in proportion.", "The states at the Fermi level are averaged over about 0.1 eV.", "The formation energy is relative to hcp Sc (ferromagnetic in r²SCAN, unlike the real metal; the moments lower that metal by about 40 meV per Sc atom), ferromagnetic fcc Co (lower in r²SCAN than its usual form) and fcc Cu.", "r²SCAN puts the magnetic metals Cr, Fe and Co too low in energy beside many of their compounds, so one that has been made can seem unstable, most of all where that element is among its competing phases. In our tests, the formation energies of CoSb, Co₂P, Zr₂Co, HfCo₂, FeGe, FeSi and Cr₃Si lay about 0.1 to 0.2 eV per atom above measured ones, but those of Pt's alloys with Cr or Fe (CrPt₃, FePt, FePt₃ and Fe₃Pt) lay about as far below.", "r²SCAN can give a metal moments that are too large, or that the real one lacks, and can choose the wrong order."], "structure": {"cell": {"a": 4.494, "c": 3.239}, "sites": [["Sc", "2e", 0, 0.5, 0.5], ["Co", "1a", 0, 0, 0], ["Cu", "1c", 0.5, 0.5, 0]], "relaxed_in": "r²SCAN", "before_relaxation": {"source": "a calculated one from the Alexandria database", "space_group": "P4/mmm", "cell": {"a": 4.508, "c": 3.197}, "sites": [["Sc", "2e", 0, 0.5, 0.5], ["Co", "1a", 0, 0, 0], ["Cu", "1c", 0.5, 0.5, 0]]}}, "values": {"formation_energy_eV_per_atom": -0.265, "energy_above_hull_meV_per_atom": 29, "cohesive_energy_eV_per_atom": 4.43, "band_gap_eV": 0.0, "states_at_fermi_level_per_eV_per_atom": 0.64, "unenhanced_sommerfeld_coefficient_mJ_per_K2_per_mol_of_atoms": 1.5, "density_g_per_cm3": 5.39, "volume_Å3_per_atom": 16.35, "magnetic_order": "ferromagnetic", "kind_of_order_is_decided_in_this_method": true, "net_moment_μB_per_formula_unit": 0.67, "dimensions_of_bonding": 3, "is_polar": false, "nearest_neighbours_Å": {"Sc–Co": 2.77, "Sc–Cu": 2.77}, "neighbours": {"Sc": "4 Co at 2.77 Å, 4 Cu at 2.77 Å and 6 Sc (4 at 3.18 and 2 at 3.24 Å)", "Co": "8 Sc at 2.77 Å, 4 Cu at 3.18 Å and 2 Co at 3.24 Å", "Cu": "8 Sc at 2.77 Å, 4 Co at 3.18 Å and 2 Cu at 3.24 Å"}, "lowest_mixture_of_other_formulas": [{"formula": "Sc3Co2Cu", "space_group": "P4/mmm", "share_of_atoms": 0.5, "formation_energy_eV_per_atom": -0.297, "structure_is_from": "Alexandria"}, {"formula": "Sc3CoCu2", "space_group": "P4/mmm", "share_of_atoms": 0.5, "formation_energy_eV_per_atom": -0.286, "structure_is_from": "OQMD"}], "energy_above_that_mixture_meV_per_atom": 27}, "notes_on_the_results": {"notes": ["The crystal lies 29 meV per atom above another structure of this formula, one from Alexandria in space group P4/mmm too but with its atoms arranged differently. That structure has a formation energy of −0.294 eV per atom and 16.3 Å³ per atom, and is listed with 4 atoms in its primitive cell. On its own mesh of k-points, that structure's gap is zero in r²SCAN."]}, "run_times": {"relaxation_and_ground_state": ["The learned potential PET-OMat, first guess at the structure, which DFT may not use (4 atoms): 7 s on 4 vCPUs (Intel Xeon).", "r²SCAN single point, 12 runs: from 5 s (4 atoms, 144 k-points, spin-polarised) to 39 s (16 atoms, 128 k-points, spin-polarised, light settings) on 4 vCPUs, summing to 3.6 min.", "r²SCAN single point, 4 runs (spin-polarised): from 14 s (16 atoms, 128 k-points, light settings) to 77 s (16 atoms, 832 k-points) on 16 vCPUs (AMD EPYC), summing to 2.1 min.", "r²SCAN relaxation (4 atoms, 588 k-points, spin-polarised, 5 steps): 23 s on 4 vCPUs (Intel Xeon).", "r²SCAN relaxation, 6 runs (spin-polarised): from 13 s (4 atoms, 3,328 k-points, 5 steps) to 2.0 min (16 atoms, 832 k-points, 4 steps) on 16 vCPUs, summing to 3.7 min.", "r²SCAN single point with band energies (4 atoms, 3,328 k-points, bands at 312 k-points, spin-polarised): 14 s on 16 vCPUs (AMD EPYC).", "Together these used 1.9 vCPU-hours."]}}